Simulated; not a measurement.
{"material": "amorphous Ga₀.₉Y₀.₁O₁.₅ on 4H-SiC", "family": "amorphous insulators on GaN and silicon carbide", "design": {"channel": "4H-SiC", "host": "Ga", "guest": "Y", "share": 0.1, "nitrogen": 0}, "what": "one cell of amorphous Ga₀.₉Y₀.₁O₁.₅", "formula": "Ga43Y5O72", "method": "Quenched from the melt with the learned potential PET-MAD, which also gave the vibrations, and relaxed with its cell in r²SCAN (our DFT code). The gap with vibrations is from one snapshot, so its difference from the gap at rest is noisy. A gap is at Γ. It passes over one filled level for every 20 anions, and up to as many empty ones that are spread over fewer than ten atoms. The optical permittivity is from r²SCAN in VASP.", "check_against_measurements": {"summary": "Barriers for holes were compared with 18 photoemission values from three groups, mostly of simple oxides on GaN. A change of insulator within one group's values was 0.63 eV off, against 1.03 eV for predicting no change, but among the metal oxides alone it was hardly better than predicting no change. Barriers for electrons failed the same check (1.6 eV off, no better than no change), and oxynitrides, the interface's own dipole and the other properties are unchecked.", "properties": {"barrier for holes": {"bar": "missed, with an error in a change of 0.63 eV, where 0.5 was allowed and predicting no change gives 1.03", "least_change_taken_as_resolved": "0.65 eV"}}, "failed": {"barrier for electrons": "an error in a change of 1.63 eV, against a bar of 0.50 and 1.60 for predicting no change"}}, "caveats": ["The hybrid's gaps of these glasses can miss those of real films by about 2 eV either way. Silica's is 9.9 eV against a measured 8.9 (Afanas'ev and Stesmans, 2000), and MgO's barriers on GaN are 2.3 eV for holes and 0.1 for electrons, against a measured 1.2 and 2.8 (Supardan and colleagues, 2019)."], "caution": "Some of these results are doubtful; see the notes after them.", "quench_ps": 14.4, "partly_crystallised": false, "density_g_cm3": 4.998, "optical_permittivity_zz": 3.413, "gap_ev": {"r2scan": 2.83, "hse06": 3.963, "dielectric_dependent_pbe0": 5.122, "dielectric_dependent_pbe0_with_vibrations": 4.959}, "cations": {"Ga": {"anions_around": 4.419, "median_bond_angstrom": 1.871}, "Y": {"anions_around": 7.0, "median_bond_angstrom": 2.302}}, "largest_force_left_ev_angstrom": 0.041, "structure_from_learned_potential": {"lattice_angstrom": [[11.549, 0.0, 0.0], [0.0, 11.549, 0.0], [0.0, 0.0, 11.549]], "sites_fractional": [["O", 0.1558, 0.7103, 0.8166], ["O", 0.9538, 0.8664, 0.5781], ["O", 0.5909, 0.9033, 0.3766], ["O", 0.6052, 0.3976, 0.3538], ["O", 0.1666, 0.9152, 0.6467], ["Ga", 0.883, 0.3629, 0.4668], ["Ga", 0.2976, 0.8714, 0.5677], ["O", 0.5845, 0.2268, 0.9611], ["O", 0.0911, 0.9323, 0.3643], ["Y", 0.2371, 0.3507, 0.4615], ["O", 0.0706, 0.2953, 0.838], ["O", 0.6829, 0.9575, 0.1554], ["Ga", 0.1052, 0.6054, 0.1892], ["O", 0.9157, 0.6949, 0.8923], ["Ga", 0.9347, 0.6136, 0.5609], ["O", 0.8419, 0.8401, 0.3399], ["Ga", 0.9815, 0.7415, 0.0308], ["O", 0.0121, 0.8969, 0.0456], ["O", 0.2467, 0.4568, 0.0839], ["Ga", 0.4957, 0.4603, 0.461], ["Ga", 0.6985, 0.6109, 0.5148], ["Y", 0.5467, 0.0886, 0.0983], ["Ga", 0.4378, 0.2049, 0.8793], ["Ga", 0.5371, 0.746, 0.3881], ["Ga", 0.2823, 0.3039, 0.0381], ["O", 0.837, 0.7308, 0.112], ["O", 0.985, 0.6765, 0.4223], ["O", 0.8101, 0.0212, 0.6516], ["Ga", 0.4946, 0.7114, 0.9304], ["O", 0.6205, 0.2107, 0.7174], ["Y", 0.6751, 0.0435, 0.7975], ["O", 0.378, 0.6445, 0.0109], ["O", 0.2389, 0.5352, 0.4815], ["Ga", 0.1406, 0.8618, 0.7975], ["O", 0.4205, 0.3394, 0.5253], ["Ga", 0.0514, 0.8154, 0.4604], ["Y", 0.2377, 0.6012, 0.662], ["O", 0.2127, 0.3668, 0.6512], ["O", 0.3832, 0.3611, 0.918], ["O", 0.1017, 0.6297, 0.0307], ["Ga", 0.796, 0.8537, 0.6299], ["Ga", 0.3746, 0.9445, 0.921], ["Ga", 0.0734, 0.9233, 0.1985], ["Ga", 0.0647, 0.0895, 0.377], ["O", 0.2495, 0.6149, 0.2481], ["Ga", 0.1471, 0.1282, 0.8613], ["O", 0.2241, 0.9813, 0.1802], ["O", 0.4918, 0.0499, 0.8911], ["O", 0.7653, 0.0835, 0.374], ["O", 0.6333, 0.7271, 0.0087], ["Ga", 0.8777, 0.4155, 0.187], ["O", 0.1898, 0.5019, 0.8372], ["Ga", 0.2767, 0.1363, 0.2301], ["Ga", 0.2956, 0.6595, 0.3965], ["Ga", 0.9355, 0.9848, 0.9363], ["O", 0.3949, 0.2232, 0.1366], ["O", 0.6033, 0.4957, 0.5797], ["O", 0.8459, 0.3261, 0.3138], ["O", 0.6571, 0.4518, 0.837], ["O", 0.3582, 0.3849, 0.3047], ["Ga", 0.0228, 0.0029, 0.6438], ["Ga", 0.6869, 0.2359, 0.3709], ["O", 0.3995, 0.9843, 0.5426], ["Ga", 0.2458, 0.5754, 0.9641], ["O", 0.5773, 0.6597, 0.7925], ["O", 0.0366, 0.5744, 0.6693], ["O", 0.7799, 0.9513, 0.9399], ["O", 0.2056, 0.7641, 0.4837], ["O", 0.3916, 0.2303, 0.7277], ["O", 0.9821, 0.0979, 0.5104], ["Ga", 0.501, 0.227, 0.6088], ["O", 0.4497, 0.5971, 0.3902], ["O", 0.8027, 0.6941, 0.6134], ["O", 0.9987, 0.0767, 0.2261], ["Ga", 0.0758, 0.2905, 0.6767], ["Ga", 0.73, 0.8438, 0.056], ["O", 0.7707, 0.2596, 0.5162], ["O", 0.9142, 0.4767, 0.8909], ["Ga", 0.0283, 0.1854, 0.1148], ["O", 0.0263, 0.3361, 0.5292], ["O", 0.6512, 0.8805, 0.7033], ["O", 0.3978, 0.5048, 0.72], ["O", 0.4315, 0.9223, 0.0723], ["O", 0.8318, 0.5099, 0.4952], ["Ga", 0.5535, 0.5153, 0.7316], ["Ga", 0.3621, 0.9032, 0.2136], ["O", 0.6722, 0.6429, 0.3412], ["Ga", 0.5241, 0.7782, 0.6877], ["Ga", 0.4912, 0.3217, 0.2324], ["Ga", 0.4899, 0.0227, 0.4225], ["Ga", 0.7311, 0.943, 0.3078], ["O", 0.2784, 0.1743, 0.9364], ["O", 0.9958, 0.9384, 0.7975], ["O", 0.5084, 0.4747, 0.1584], ["Ga", 0.8975, 0.7073, 0.2763], ["Ga", 0.6735, 0.2965, 0.8477], ["O", 0.1746, 0.2333, 0.143], ["O", 0.5884, 0.7301, 0.539], ["Ga", 0.3145, 0.3779, 0.7731], ["O", 0.0456, 0.7584, 0.2115], ["O", 0.8138, 0.2266, 0.8619], ["O", 0.748, 0.4893, 0.1275], ["O", 0.2, 0.1726, 0.3709], ["O", 0.6088, 0.2125, 0.2318], ["Ga", 0.822, 0.1086, 0.521], ["Ga", 0.6399, 0.5192, 0.2424], ["O", 0.562, 0.1558, 0.4755], ["O", 0.4171, 0.047, 0.2782], ["O", 0.4409, 0.8277, 0.8378], ["Ga", 0.9328, 0.3197, 0.9117], ["O", 0.2222, 0.9686, 0.882], ["O", 0.0191, 0.1171, 0.9684], ["Ga", 0.3549, 0.5077, 0.1929], ["Ga", 0.0286, 0.5854, 0.8316], ["Y", 0.761, 0.583, 0.9477], ["O", 0.9622, 0.5472, 0.23], ["O", 0.3898, 0.7928, 0.3235], ["O", 0.9414, 0.315, 0.0787], ["O", 0.3735, 0.7467, 0.6336], ["O", 0.1024, 0.1314, 0.704]]}, "structure_after_r2scan": {"lattice_angstrom": [[11.292, 0.096, 0.111], [0.096, 11.782, 0.048], [0.111, 0.048, 11.477]], "sites_fractional": [["O", 0.157, 0.7103, 0.825], ["O", 0.9523, 0.8652, 0.5787], ["O", 0.5943, 0.9084, 0.382], ["O", 0.6104, 0.4029, 0.3512], ["O", 0.1682, 0.9113, 0.6529], ["Ga", 0.8836, 0.3615, 0.4687], ["Ga", 0.2924, 0.8668, 0.5597], ["O", 0.5866, 0.2079, 0.9494], ["O", 0.0969, 0.9341, 0.3659], ["Y", 0.2385, 0.3563, 0.4571], ["O", 0.0823, 0.2904, 0.8405], ["O", 0.6824, 0.9583, 0.1611], ["Ga", 0.1012, 0.615, 0.2014], ["O", 0.9108, 0.6931, 0.9003], ["Ga", 0.9377, 0.6111, 0.5633], ["O", 0.8495, 0.8465, 0.3487], ["Ga", 0.9756, 0.7416, 0.0392], ["O", 0.0074, 0.8945, 0.048], ["O", 0.247, 0.4522, 0.0822], ["Ga", 0.4917, 0.4674, 0.4551], ["Ga", 0.7027, 0.61, 0.5168], ["Y", 0.5509, 0.0926, 0.1016], ["Ga", 0.4342, 0.1957, 0.8697], ["Ga", 0.5364, 0.7592, 0.3949], ["Ga", 0.2823, 0.3016, 0.0371], ["O", 0.8291, 0.7351, 0.123], ["O", 0.9786, 0.6737, 0.4217], ["O", 0.7938, 0.0158, 0.6426], ["Ga", 0.4894, 0.7067, 0.938], ["O", 0.6214, 0.2106, 0.7125], ["Y", 0.6692, 0.0401, 0.7958], ["O", 0.375, 0.6319, 0.0214], ["O", 0.2621, 0.5377, 0.484], ["Ga", 0.1382, 0.859, 0.8038], ["O", 0.4238, 0.3431, 0.5196], ["Ga", 0.0383, 0.8147, 0.4486], ["Y", 0.2413, 0.6064, 0.6626], ["O", 0.2105, 0.3679, 0.6479], ["O", 0.3829, 0.3514, 0.9129], ["O", 0.0977, 0.6301, 0.0403], ["Ga", 0.7921, 0.8494, 0.6288], ["Ga", 0.3725, 0.9427, 0.9209], ["Ga", 0.0705, 0.9233, 0.2001], ["Ga", 0.0679, 0.0887, 0.3782], ["O", 0.2531, 0.6179, 0.2467], ["Ga", 0.1477, 0.1238, 0.8651], ["O", 0.2235, 0.9856, 0.1779], ["O", 0.4844, 0.0411, 0.8664], ["O", 0.7698, 0.0888, 0.3694], ["O", 0.6287, 0.7262, 0.0141], ["Ga", 0.8858, 0.418, 0.1848], ["O", 0.186, 0.5026, 0.8382], ["Ga", 0.2765, 0.1389, 0.2275], ["Ga", 0.3015, 0.6626, 0.3921], ["Ga", 0.9307, 0.9837, 0.9395], ["O", 0.397, 0.2292, 0.1391], ["O", 0.5975, 0.503, 0.5766], ["O", 0.8502, 0.3293, 0.3132], ["O", 0.6557, 0.445, 0.8367], ["O", 0.3639, 0.4014, 0.3016], ["Ga", 0.0243, 0.9973, 0.6444], ["Ga", 0.6935, 0.2406, 0.3641], ["O", 0.3858, 0.9839, 0.5321], ["Ga", 0.2373, 0.5721, 0.9671], ["O", 0.5757, 0.6527, 0.7987], ["O", 0.0424, 0.5812, 0.6712], ["O", 0.7712, 0.9523, 0.9435], ["O", 0.1995, 0.7597, 0.4809], ["O", 0.3859, 0.231, 0.7208], ["O", 0.9827, 0.0947, 0.5143], ["Ga", 0.5018, 0.231, 0.6038], ["O", 0.4677, 0.6089, 0.3799], ["O", 0.8038, 0.6916, 0.6176], ["O", 0.9964, 0.0764, 0.2292], ["Ga", 0.0806, 0.2804, 0.6758], ["Ga", 0.722, 0.8437, 0.0595], ["O", 0.7685, 0.2593, 0.5137], ["O", 0.9148, 0.4774, 0.8861], ["Ga", 0.0229, 0.1825, 0.115], ["O", 0.029, 0.3296, 0.5286], ["O", 0.6493, 0.8716, 0.7153], ["O", 0.3953, 0.5036, 0.7234], ["O", 0.4378, 0.9266, 0.0696], ["O", 0.8354, 0.5036, 0.5101], ["Ga", 0.5533, 0.5123, 0.7328], ["Ga", 0.3639, 0.9098, 0.2127], ["O", 0.7078, 0.6396, 0.3378], ["Ga", 0.5233, 0.774, 0.6948], ["Ga", 0.495, 0.3307, 0.2287], ["Ga", 0.4877, 0.0275, 0.4214], ["Ga", 0.7381, 0.949, 0.3112], ["O", 0.2814, 0.1654, 0.9423], ["O", 0.9881, 0.9348, 0.7984], ["O", 0.5197, 0.4787, 0.1517], ["Ga", 0.8717, 0.7018, 0.2868], ["Ga", 0.676, 0.2921, 0.841], ["O", 0.1704, 0.2331, 0.1414], ["O", 0.5968, 0.7347, 0.5392], ["Ga", 0.3092, 0.3783, 0.7721], ["O", 0.0403, 0.7624, 0.2193], ["O", 0.8237, 0.2327, 0.8534], ["O", 0.7559, 0.4916, 0.1219], ["O", 0.2016, 0.1763, 0.3704], ["O", 0.614, 0.22, 0.2262], ["Ga", 0.8186, 0.1096, 0.5202], ["Ga", 0.6486, 0.5222, 0.2426], ["O", 0.5601, 0.1559, 0.4713], ["O", 0.421, 0.0494, 0.273], ["O", 0.4267, 0.8155, 0.8439], ["Ga", 0.9382, 0.3243, 0.9092], ["O", 0.2158, 0.966, 0.8875], ["O", 0.0143, 0.1125, 0.9708], ["Ga", 0.3609, 0.5179, 0.1748], ["Ga", 0.0271, 0.5887, 0.8335], ["Y", 0.7547, 0.5798, 0.9438], ["O", 0.9621, 0.5451, 0.238], ["O", 0.3898, 0.8009, 0.3242], ["O", 0.9409, 0.3141, 0.0759], ["O", 0.3764, 0.7476, 0.6285], ["O", 0.1004, 0.1252, 0.7076]]}, "notes_on_the_results": {"known_limit": "Against 12 measured cases on GaN and SiC, ten of this method's conduction edges were within about 0.8 eV, as often high as low. MgO's was about 3 eV too low, and that of an oxide of Al and Ti 1.5 eV too high. So a change in the barrier for electrons between insulators was no better than predicting none. "}, "run_times": ["r²SCAN and HSE06 on the channel's crystal in our DFT code (8 atoms): 8 s on 16 vCPUs (Intel Xeon).", "melt, quench and vibrations of the glass with PET-MAD, 6 runs (120 atoms): 2,027 to 2,249 s each on 4 vCPUs (AMD EPYC).", "r²SCAN relaxation of the glass in our DFT code, 6 runs (120 atoms): 120 to 262 s each on 16 vCPUs (AMD EPYC).", "levels of the glass in our DFT code, once with HSE06 and twice with dielectric-dependent PBE0, 6 runs (120 atoms): 415 to 576 s each on 16 vCPUs (AMD EPYC, Intel Xeon).", "melt and quench of the insulator on the channel with PET-MAD, 10 runs (290 atoms): 598 to 3,081 s each on 16 vCPUs (AMD EPYC, Intel Xeon).", "r²SCAN relaxation of the stack in our DFT code, 10 runs (386 atoms): 175 to 486 s each on 16 vCPUs (AMD EPYC, Intel Xeon)."]}